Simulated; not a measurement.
{"property": "hyperfine couplings of a paramagnetic defect, as ESR and ENDOR would see them", "host": "wurtzite AlN", "formula": "AlN", "defect": "Ca on a site of Al next to Sc on a site of Al", "symbol": "Ca_Al–Sc_Al", "charge": 1, "spin_S": "1", "method": "Every coupling is calculated by DFT, and not measured, in the plane-wave PAW program VASP 6.6.1 (a patched build), with the tensors as in Szász, Hornos, Marsman and Gali (Phys. Rev. B 88, 075202). Each is under its method's name: the screened hybrid HSE06; DD-PBE0, an unscreened hybrid with a share of 1/ε∞ = 0.236 of exact exchange (with ε∞ from r²SCAN in our DFT code); the meta-GGA r²SCAN; or the GGA PBEsol. With less exact exchange a trapped carrier tends to spread further. The cell has 160 sites, on r²SCAN's lattice from our DFT code, with the Γ point alone, a cutoff of 400 eV and the PAW files Al_GW, Ca_sv_GW, N and Sc_sv. The starting structure and the spin came from an earlier search over sites, shapes and spins, in r²SCAN and HSE06 in our DFT code. HSE06 relaxed it at that spin, aiming at forces under 0.05 eV/Å. Each method was then made self-consistent at that one structure and spin, from HSE06's orbitals. To show the one k-point's error, which is probably smaller in the hybrids, PBEsol was also run on a 2×2×2 Monkhorst–Pack mesh. The contact term includes VASP's perturbative term for the core's polarisation at N and Sc, which VASP finds with a GGA's potential in every method. It leaves out the frozen core's polarisation at Al and Ca. No zero-field splitting is given, since this method can't give one for spins on heavier atoms or on separate anions. The calculation is scalar-relativistic, with no spin–orbit coupling, and so has no g shift and no orbital term. It has no vibrations either. Nuclear spins, moments and abundances are from EasySpin's table, after Stone (IAEA INDC(NDS)-0658 and 0650).", "lab_check": "For nuclei other than transition-metal guests' own, the method passed its check against 73 measured couplings of 45 centres: HSE06's median error in a coupling's size was 7%, with 65 within 30%. DD-PBE0's was 7%, r²SCAN's 10% and PBEsol's 19%. HSE06's median error in 16 measured quadrupole couplings' sizes was 8%, and 58 of 71 centres had the point group of their source's model. Signs weren't checked, and many of the measured values were read from abstracts or from others' tables. Another 8 measured centres have no finished calculation.", "known_error": "In tests in HSE06 on a few centres, the largest coupling of the atom with the most spin changed by up to 7% in a cell twice as large (5 centres, in SiC, AlN, Si₃N₄ and HfO₂), by up to 3% with a higher cutoff and finer grids (9 centres), and by under 1% when relaxed further (10). In the first two of those tests, weaker couplings changed by up to 11% and 6%. All of those were at the Γ point. For five more centres in smaller cells of InGaZnO₄, In₂O₃ and ZnO, three of them at a mean-value point, the higher cutoff and finer grids changed none by over 4%. In narrower gaps the spin reaches further, and the errors are larger: for Se⁺ in Si, in PBEsol, 512 sites on a mesh changed the nearest Si's coupling by about 20%, and a weaker one by over a factor of two. Each PAW file was tested on a few small radicals or free ions, against all-electron X2C in PySCF in the same functional, with the coupling's operator by our own code. Each isotope below has VASP's error in a for the worst test with s-like spin, and for the worst with pure p or d spin, whose a comes from polarisation alone, where there was such a test. Those errors are percentages of the all-electron HSE06 value, and a positive one lies on the side away from zero. With p or d spin, much of r²SCAN's and PBEsol's difference from HSE06 in a is this error in the core's treatment, so b and the atoms' spins compare the functionals more fairly. The field gradients weren't tested in that way. Quadrupole couplings of B, Zn, Ga, Ge and In may be somewhat off. Searching 61 defects again, with three times the random moves, found a lower state at 7 of their 183 stable charges (4%).", "definitions": "Couplings are for H = S·A·I, with the state's whole spin S, and include the sign of the isotope's magnetic moment. The isotropic part a is the contact term. The axial part b is half of the dipolar principal value of largest size, so an axial tensor has a + 2b along its axis and a − b across it. At g = 2, 28.0 MHz splits a line by 1 mT. Vzz is the electric field gradient's principal value of largest size, and η is |Vxx − Vyy|/|Vzz|. In the methods other than HSE06, b and Vzz are from the principal values whose axes lie nearest to HSE06's. An atom's spin is the net spin, in electrons, of all the space that is nearer to it than to any other atom, so a vacancy's is shared among its neighbours. The parts by angular momentum are those within its PAW sphere, which misses much of a diffuse orbital and can take in some of a neighbour's. Places are in Å from the defect's middle. They and the axes are in the Cartesian frame of the primitive cell below. A small v is a vacancy.", "notes": ["The quadrupole coupling of Al may be somewhat too small, through its PAW file."], "structure_in_HSE06": {"in_words": "One Ca lies on a 4-fold site of Al, with 5 N at 2.18 to 2.75 Å. One Sc lies on a 4-fold site of Al, with 4 N at 2.02 to 2.08 Å. Those two atoms are 3.26 Å apart.", "atoms_as_element_x_y_z_spin": ["Ca 0.00 -0.95 -1.32 0.10", "Sc 0.00 0.95 1.32 0.00", "N 0.00 -1.02 0.89 0.01", "N -1.70 1.94 0.74 0.00", "N 1.70 1.93 0.74 0.00", "N 0.00 0.95 3.40 0.00", "N 0.00 1.19 -1.71 0.02", "N 1.91 -1.96 -1.84 0.76", "N -1.91 -1.95 -1.84 0.76"]}, "spin_on_all_atoms_by_element": {"HSE06": {"Al": -0.01, "Ca": 0.1, "N": 1.91, "Sc": 0.0}, "DD-PBE0": {"Al": -0.01, "Ca": 0.1, "N": 1.91, "Sc": 0.0}, "r²SCAN": {"Al": -0.01, "Ca": 0.1, "N": 1.91, "Sc": 0.0}, "PBEsol": {"Al": 0.03, "Ca": 0.09, "N": 1.88, "Sc": 0.0}, "PBEsol on the mesh": {"Al": 0.03, "Ca": 0.09, "N": 1.88, "Sc": 0.0}}, "isotopes": {"⁴³Ca": {"I": "7/2", "γ/2π_MHz/T": -2.869, "Q_barn": -0.0408, "natural_abundance_percent": 0.135, "tests_on_radicals": {"with s-like spin": {"all_electron_a_in_HSE06_MHz": -299, "VASP's_error_percent": {"HSE06": 2, "r²SCAN": 3, "PBEsol": 3}}, "VASP's_error_in_b_in_HSE06_percent": -3}}, "⁴⁵Sc": {"I": "7/2", "γ/2π_MHz/T": 10.359, "Q_barn": -0.22, "natural_abundance_percent": 100.0, "tests_on_radicals": {"with pure d spin": {"all_electron_a_in_HSE06_MHz": -230, "VASP's_error_percent": {"HSE06": 3, "r²SCAN": -24, "PBEsol": 4}}, "with s-like spin": {"all_electron_a_in_HSE06_MHz": 1569, "VASP's_error_percent": {"HSE06": -4, "r²SCAN": 1, "PBEsol": -4}}, "VASP's_error_in_b_in_HSE06_percent": 13}}, "¹⁴N": {"I": "1", "γ/2π_MHz/T": 3.078, "Q_barn": 0.02044, "natural_abundance_percent": 99.632, "tests_on_radicals": {"with s-like spin": {"all_electron_a_in_HSE06_MHz": 127, "VASP's_error_percent": {"HSE06": 2, "r²SCAN": 13, "PBEsol": 5}}, "with pure p spin": {"all_electron_a_in_HSE06_MHz": 26.2, "VASP's_error_percent": {"HSE06": 6, "r²SCAN": 67, "PBEsol": 22}}, "VASP's_error_in_b_in_HSE06_percent": 3}}, "²⁷Al": {"I": "5/2", "γ/2π_MHz/T": 11.103, "Q_barn": 0.1466, "natural_abundance_percent": 100.0, "tests_on_radicals": {"with s-like spin": {"all_electron_a_in_HSE06_MHz": 640, "VASP's_error_percent": {"HSE06": -1, "r²SCAN": -5, "PBEsol": 0}}, "with pure p spin": {"all_electron_a_in_HSE06_MHz": -118, "VASP's_error_percent": {"HSE06": 4, "r²SCAN": 11, "PBEsol": -4}}, "VASP's_error_in_b_in_HSE06_percent": 0}}}, "about_the_shells": "No symmetry was imposed on the runs. The approximate point group has those of the crystal's operations that keep the nearby atoms within 0.07 Å (0.2 Å in a flexible network, if its bonds match), and the main spins and their couplings within 15%, in HSE06 or on a mesh if one was run. Spins and tensors are averaged over it, since the supercell and its k-point often have less symmetry than the defect. Where they split like nuclei by more than that, the group found is too low. A shell is the nuclei of one element that lie about as far from the defect's middle and whose principal values match within about 5% of the largest, by symmetry or by chance. Its values are their mean, and its place, neighbours and axis are those of one of them. Only the defect's own atoms, those with the most spin and the most strongly coupled are given, and none that lies nearly as close to the defect's image in the next cell. The values are for one frozen structure, whose spin can be gathered on fewer atoms than ESR finds. A real centre that hops or tunnels between like distortions shows their average, and one on another of the host's sites may differ.", "approximate_point_group": "Cs", "shells": [{"nucleus": "⁴³Ca", "count": 1, "role": "the defect's own", "place_Å": "0.00 -0.95 -1.32", "from_the_nearest_atom_with_the_most_spin_Å": 2.22, "neighbours": "5 N at 2.18 to 2.75 Å", "spin_on_each_atom": {"HSE06": 0.1, "DD-PBE0": 0.1, "r²SCAN": 0.097, "PBEsol": 0.09, "PBEsol on the mesh": 0.089}, "spin_in_its_sphere_in_HSE06": {"s": 0.018, "p": 0.023, "d": 0.069}, "isotropic_a_MHz": {"HSE06": -24.8, "DD-PBE0": -24.4, "r²SCAN": -15.5, "PBEsol": 1.6, "PBEsol on the mesh": -0.52}, "axial_b_MHz": {"HSE06": -3.63, "DD-PBE0": -3.62, "r²SCAN": -3.33, "PBEsol": -3.07, "PBEsol on the mesh": -2.94}, "principal_values_in_HSE06_MHz": [-32.0, -24.4, -17.9], "quadrupole_coupling_eQVzz/h_MHz": {"HSE06": -3.87, "DD-PBE0": -3.86, "r²SCAN": -3.21, "PBEsol": -2.56, "PBEsol on the mesh": -2.49}, "η_in_HSE06": 0.89}, {"nucleus": "⁴⁵Sc", "count": 1, "role": "the defect's own", "place_Å": "0.00 0.95 1.32", "from_the_nearest_atom_with_the_most_spin_Å": 4.7, "neighbours": "4 N at 2.02 to 2.08 Å", "spin_on_each_atom": {"HSE06": 0.0, "DD-PBE0": 0.0, "r²SCAN": 0.001, "PBEsol": 0.003, "PBEsol on the mesh": 0.003}, "isotropic_a_MHz": {"HSE06": -0.14, "DD-PBE0": -0.15, "r²SCAN": -0.12, "PBEsol": -0.49, "PBEsol on the mesh": -0.44}, "core's_part_of_a_in_HSE06_MHz": -0.01, "axial_b_MHz": {"HSE06": 0.11, "DD-PBE0": 0.11, "r²SCAN": 0.03, "PBEsol": -0.08, "PBEsol on the mesh": -0.2}, "principal_values_in_HSE06_MHz": [-0.34, -0.15, 0.08], "quadrupole_coupling_eQVzz/h_MHz": {"HSE06": -12.8, "DD-PBE0": -12.9, "r²SCAN": -13.0, "PBEsol": -12.6, "PBEsol on the mesh": -12.6}, "η_in_HSE06": 0.55}, {"nucleus": "¹⁴N", "count": 2, "role": "the one with the most spin in HSE06", "place_Å": "-1.91 -1.95 -1.84", "neighbours": "3 Al at 1.90 to 1.94 Å and 1 Ca at 2.22 Å", "spin_on_each_atom": {"HSE06": 0.755, "DD-PBE0": 0.753, "r²SCAN": 0.694, "PBEsol": 0.54, "PBEsol on the mesh": 0.555}, "spin_in_its_sphere_in_HSE06": {"s": 0.018, "p": 0.494}, "isotropic_a_MHz": {"HSE06": 11.6, "DD-PBE0": 11.3, "r²SCAN": 21.1, "PBEsol": 7.47, "PBEsol on the mesh": 7.62}, "core's_part_of_a_in_HSE06_MHz": -17.8, "axial_b_MHz": {"HSE06": 17.9, "DD-PBE0": 17.9, "r²SCAN": 16.8, "PBEsol": 12.6, "PBEsol on the mesh": 12.9}, "principal_values_in_HSE06_MHz": [47.5, -6.27, -6.25], "axis_of_b_in_HSE06": "0.83 0.46 0.32", "quadrupole_coupling_eQVzz/h_MHz": {"HSE06": 5.2, "DD-PBE0": 5.18, "r²SCAN": 4.67, "PBEsol": 3.29, "PBEsol on the mesh": 3.38}, "η_in_HSE06": 0.02}, {"nucleus": "²⁷Al", "count": 2, "place_Å": "-1.60 -3.67 -1.07", "from_the_nearest_atom_with_the_most_spin_Å": 1.91, "neighbours": "4 N at 1.85 to 1.91 Å", "spin_on_each_atom": {"HSE06": -0.005, "DD-PBE0": -0.005, "r²SCAN": -0.006, "PBEsol": -0.002, "PBEsol on the mesh": -0.002}, "spin_in_its_sphere_in_HSE06": {"s": -0.003, "p": -0.006, "d": 0.003}, "isotropic_a_MHz": {"HSE06": -13.9, "DD-PBE0": -13.9, "r²SCAN": -13.2, "PBEsol": -9.75, "PBEsol on the mesh": -9.8}, "axial_b_MHz": {"HSE06": 0.38, "DD-PBE0": 0.38, "r²SCAN": 0.24, "PBEsol": 0.19, "PBEsol on the mesh": 0.21}, "principal_values_in_HSE06_MHz": [-14.5, -14.2, -13.2], "axis_of_b_in_HSE06": "-0.07 0.91 -0.40", "quadrupole_coupling_eQVzz/h_MHz": {"HSE06": 6.52, "DD-PBE0": 6.51, "r²SCAN": 5.79, "PBEsol": 5.01, "PBEsol on the mesh": 5.06}, "η_in_HSE06": 0.68}, {"nucleus": "²⁷Al", "count": 2, "place_Å": "3.22 -0.81 -1.07", "from_the_nearest_atom_with_the_most_spin_Å": 1.9, "neighbours": "4 N at 1.86 to 1.90 Å", "spin_on_each_atom": {"HSE06": -0.004, "DD-PBE0": -0.004, "r²SCAN": -0.005, "PBEsol": -0.001, "PBEsol on the mesh": -0.001}, "spin_in_its_sphere_in_HSE06": {"s": -0.003, "p": -0.006, "d": 0.003}, "isotropic_a_MHz": {"HSE06": -12.6, "DD-PBE0": -12.5, "r²SCAN": -11.7, "PBEsol": -8.48, "PBEsol on the mesh": -9.48}, "axial_b_MHz": {"HSE06": 0.46, "DD-PBE0": 0.46, "r²SCAN": 0.3, "PBEsol": 0.23, "PBEsol on the mesh": 0.29}, "principal_values_in_HSE06_MHz": [-13.2, -13.0, -11.7], "axis_of_b_in_HSE06": "0.72 0.58 0.38", "quadrupole_coupling_eQVzz/h_MHz": {"HSE06": 6.63, "DD-PBE0": 6.63, "r²SCAN": 5.9, "PBEsol": 5.12, "PBEsol on the mesh": 5.28}, "η_in_HSE06": 0.46}, {"nucleus": "²⁷Al", "count": 2, "place_Å": "1.62 -1.79 -3.75", "from_the_nearest_atom_with_the_most_spin_Å": 1.94, "neighbours": "4 N at 1.85 to 1.94 Å", "spin_on_each_atom": {"HSE06": -0.001, "DD-PBE0": -0.001, "r²SCAN": -0.003, "PBEsol": 0.001, "PBEsol on the mesh": 0.001}, "spin_in_its_sphere_in_HSE06": {"s": -0.002, "p": -0.005, "d": 0.003}, "isotropic_a_MHz": {"HSE06": -10.9, "DD-PBE0": -10.9, "r²SCAN": -10.8, "PBEsol": -7.99, "PBEsol on the mesh": -8.03}, "axial_b_MHz": {"HSE06": 0.48, "DD-PBE0": 0.48, "r²SCAN": 0.36, "PBEsol": 0.34, "PBEsol on the mesh": 0.33}, "principal_values_in_HSE06_MHz": [-11.6, -11.2, -9.98], "axis_of_b_in_HSE06": "0.29 -0.21 0.93", "quadrupole_coupling_eQVzz/h_MHz": {"HSE06": 9.54, "DD-PBE0": 9.53, "r²SCAN": 8.79, "PBEsol": 7.93, "PBEsol on the mesh": 7.99}, "η_in_HSE06": 0.52}, {"nucleus": "¹⁴N", "count": 2, "place_Å": "4.69 -1.75 -1.71", "from_the_nearest_atom_with_the_most_spin_Å": 2.79, "neighbours": "4 Al at 1.86 to 1.91 Å", "spin_on_each_atom": {"HSE06": 0.061, "DD-PBE0": 0.061, "r²SCAN": 0.068, "PBEsol": 0.076, "PBEsol on the mesh": 0.08}, "spin_in_its_sphere_in_HSE06": {"s": 0.002, "p": 0.045}, "isotropic_a_MHz": {"HSE06": 2.17, "DD-PBE0": 2.13, "r²SCAN": 2.71, "PBEsol": 1.06, "PBEsol on the mesh": 1.28}, "core's_part_of_a_in_HSE06_MHz": -1.66, "axial_b_MHz": {"HSE06": 1.77, "DD-PBE0": 1.78, "r²SCAN": 1.95, "PBEsol": 2.02, "PBEsol on the mesh": 2.14}, "principal_values_in_HSE06_MHz": [5.71, 0.41, 0.41], "axis_of_b_in_HSE06": "1.00 0.06 0.04", "quadrupole_coupling_eQVzz/h_MHz": {"HSE06": -0.11, "DD-PBE0": -0.11, "r²SCAN": -0.12, "PBEsol": -0.13, "PBEsol on the mesh": -0.15}, "η_in_HSE06": 0.78}, {"nucleus": "¹⁴N", "count": 2, "place_Å": "-3.15 -4.47 -1.71", "from_the_nearest_atom_with_the_most_spin_Å": 2.8, "neighbours": "4 Al at 1.85 to 1.90 Å", "spin_on_each_atom": {"HSE06": 0.057, "DD-PBE0": 0.057, "r²SCAN": 0.063, "PBEsol": 0.065, "PBEsol on the mesh": 0.066}, "spin_in_its_sphere_in_HSE06": {"s": 0.002, "p": 0.043}, "isotropic_a_MHz": {"HSE06": 1.68, "DD-PBE0": 1.64, "r²SCAN": 2.19, "PBEsol": 0.82, "PBEsol on the mesh": 0.94}, "core's_part_of_a_in_HSE06_MHz": -1.57, "axial_b_MHz": {"HSE06": 1.65, "DD-PBE0": 1.65, "r²SCAN": 1.8, "PBEsol": 1.68, "PBEsol on the mesh": 1.73}, "principal_values_in_HSE06_MHz": [4.97, 0.05, 0.02], "axis_of_b_in_HSE06": "0.43 0.90 -0.05", "quadrupole_coupling_eQVzz/h_MHz": {"HSE06": 0.15, "DD-PBE0": 0.15, "r²SCAN": 0.16, "PBEsol": 0.09, "PBEsol on the mesh": 0.12}, "η_in_HSE06": 0.27}], "agreement_between_methods": {"about": "Each is against HSE06. The overlap is 1 − Σ|s − s′|/Σ(|s| + |s′|) over all atoms, and is 1 where their spins are the same. The counts and the mean are over the shells above that have a principal value of 5 MHz or more in HSE06, and the mean is of the changes' sizes, in the principal value whose axis lies nearest to that of HSE06's largest. DD-PBE0 has nearly HSE06's share of exact exchange in this host, so their agreement is little test.", "DD-PBE0": {"overlap_of_the_atoms'_spins": 1.0, "shells_with_the_same_sign_of_a": "6 of 6", "same_strongest_shell": true, "mean_change_in_the_largest_principal_value_percent": 1}, "r²SCAN": {"overlap_of_the_atoms'_spins": 0.94, "shells_with_the_same_sign_of_a": "6 of 6", "same_strongest_shell": true, "mean_change_in_the_largest_principal_value_percent": 13}, "PBEsol": {"overlap_of_the_atoms'_spins": 0.78, "shells_with_the_same_sign_of_a": "5 of 6", "same_strongest_shell": true, "mean_change_in_the_largest_principal_value_percent": 37}}, "host_crystal": {"space_group": "P6_3mc", "primitive_cell_Å": ["3.1071 0.0000 0.0000", "-1.5536 2.6908 0.0000", "0.0000 0.0000 4.9789"], "supercell_matrix": [[-4, 0, 0], [1, -2, 2], [2, 5, 0]], "nearest_image_Å": 12.4}, "run_times": ["a rough start in PBEsol or PBEsol+U, an HSE06 relaxation, and the couplings in HSE06 and then in the three other methods, and in PBEsol on a mesh, in VASP (160 atoms): 2,940 s on 16 vCPUs (AMD EPYC)."]}